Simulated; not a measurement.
{"formula": "ScPd8Sb2", "space_group": "Immm", "property": "relaxed structure and formation energy", "method": {"name": "r²SCAN", "program": "dft", "known_error": "On alloys and other crystals with few anions or none in our tests, it missed measured formation enthalpies by 0.05 eV per atom and volumes by 1.5% on average. Its competing phases and elements may have used any of our builds. Put on one zero, their energies agreed within 0.13 meV per atom in nine of ten, but about one magnetic run in fifty ended in another state."}, "notes": ["A learned potential took the relaxation's first steps, and DFT finished it. No distortion of lower symmetry was looked for, except any that an order of spins or orbitals brings, so the crystal may be unstable against one.", "The values with spin–orbit coupling rest on a further run, with no atom moved. All the others leave it out.", "The hull is built from a list of measured and predicted phases of these elements, in the same method. Most of those were relaxed by a learned potential and then loosely by DFT, which in a few left the potential's cell as it was.", "In our tests the cohesive energies of 22 transition metals missed by 0.4 eV per atom on average, and a compound carries its elements' errors in proportion.", "The states at the Fermi level are averaged over about 0.1 eV.", "A label such as Pd1 counts that element's sites, in the structure's order.", "The formation energy is relative to hcp Sc (ferromagnetic in r²SCAN, unlike the real metal; the moments lower that metal by about 40 meV per Sc atom), fcc Pd (ferromagnetic in r²SCAN, unlike the real metal; the moments lower that metal by about 10 meV per Pd atom) and rhombohedral Sb.", "Our list of phases has no other structure of this formula, so none was compared."], "structure": {"cell": {"a": 4.036, "b": 7.436, "c": 12.338}, "sites": [["Sc", "2a", 0, 0, 0], ["Pd", "4h", 0, 0.2171, 0.5], ["Pd", "4j", 0.5, 0, 0.1488], ["Pd", "8l", 0, 0.2645, 0.1651], ["Sb", "4i", 0, 0, 0.3255]], "relaxed_in": "r²SCAN", "before_relaxation": {"source": "a calculated one from the Alexandria database", "space_group": "Immm", "cell": {"a": 4.085, "b": 7.482, "c": 12.416}, "sites": [["Sc", "2a", 0, 0, 0], ["Pd", "4h", 0, 0.2147, 0.5], ["Pd", "4j", 0.5, 0, 0.148], ["Pd", "8l", 0, 0.2659, 0.1651], ["Sb", "4i", 0, 0, 0.3238]]}}, "values": {"formation_energy_eV_per_atom": -0.579, "energy_above_hull_meV_per_atom": 30, "cohesive_energy_eV_per_atom": 4.39, "band_gap_eV": 0.0, "states_at_fermi_level_per_eV_per_atom": 0.33, "unenhanced_sommerfeld_coefficient_mJ_per_K2_per_mol_of_atoms": 0.78, "density_g_per_cm3": 10.22, "volume_Å3_per_atom": 16.83, "magnetic_order": "none", "formation_energy_with_spin_orbit_eV_per_atom": -0.572, "band_gap_with_spin_orbit_eV": 0.0, "states_at_fermi_level_with_spin_orbit_per_eV_per_atom": 0.33, "dimensions_of_bonding": 3, "is_polar": false, "nearest_neighbours_Å": {"Pd–Sb": 2.67, "Sc–Pd": 2.73}, "neighbours": {"Sc": "12 Pd (4 at 2.73, 4 at 2.83 and 4 at 2.92 Å) [cuboctahedron]", "Pd1": "2 Sb at 2.69 Å, 7 Pd (2 at 2.79, 4 at 2.87 and 1 at 3.23 Å) and 2 Sc at 2.92 Å", "Pd2": "2 Sc at 2.73 Å, 8 Pd (2 at 2.79, 4 at 2.83 and 2 at 2.89 Å) and 2 Sb at 2.97 Å [cuboctahedron]", "Pd3": "3 Sb (2 at 2.67 and 1 at 2.79 Å), 7 Pd at 2.83 to 2.92 Å and 1 Sc at 2.83 Å", "Sb": "10 Pd at 2.67 to 2.97 Å"}, "lowest_mixture_of_other_formulas": [{"formula": "ScPd5Sb", "space_group": "P4/mmm", "share_of_atoms": 0.534, "formation_energy_eV_per_atom": -0.713, "structure_is_from": "OQMD"}, {"formula": "Pd20Sb7", "space_group": "R-3", "share_of_atoms": 0.393, "formation_energy_eV_per_atom": -0.439, "structure_is_from": "the Materials Project"}, {"formula": "Sc4Pd15Sb", "space_group": "P4/mmm", "share_of_atoms": 0.073, "formation_energy_eV_per_atom": -0.776, "structure_is_by_analogy": true}], "energy_above_that_mixture_meV_per_atom": 30}, "notes_on_the_results": {"notes": ["No lower state came from starting with parallel spins."]}, "run_times": {"relaxation_and_ground_state": ["The learned potential PET-MAD, first guess at the structure, which DFT may not use (11 atoms): 16 s on 4 vCPUs (AMD EPYC).", "r²SCAN single point, 5 runs (11 atoms): from 13 s (192 k-points, light settings) to 36 s (480 k-points) on 4 vCPUs (AMD EPYC), summing to 1.8 min.", "r²SCAN relaxation, 2 runs (11 atoms): 13 s (189 k-points, 5 steps) and 14 s (480 k-points, 4 steps) on 16 vCPUs (AMD EPYC).", "r²SCAN single point with band energies (11 atoms, 240 k-points, bands at 192 k-points): 13 s on 16 vCPUs (AMD EPYC).", "r²SCAN single point with density of states (11 atoms, 135 k-points, 1,080-point k-mesh for the density of states): 15 s on 16 vCPUs (AMD EPYC).", "r²SCAN+SOC single point with density of states (11 atoms, 135 k-points, 1,080-point k-mesh for the density of states): 41 s on 16 vCPUs (AMD EPYC).", "Together these used 34 vCPU-minutes."]}}